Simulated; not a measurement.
{"formula": "Ba2CaAl2As4", "space_group": "C2/m", "property": "point defect", "of": {"defect": "Ba on Ca's site"}, "method": {"name": "HSE06 supercell at one k-point, with the atoms held where r²SCAN+rVV10 left them after a search in PBEsol, and corrected for its size", "program": "VASP 6.6.1, with our DFT code for the band gap and the permittivities, and pydefect 0.10.1 for the correction"}, "notes": ["Charges from +2 to −2 were calculated, in a supercell of 54 atoms whose images lie 11.0 Å apart. There, at one mean-value k-point, away from Γ, VASP relaxed 17 defect structures with PBEsol, and then, with r²SCAN+rVV10, the best at each charge that the defect held. A relaxation stops, often at its first step in the second functional, once it is predicted to gain under 4 meV more in the first or 8 meV in the second, and that gain is counted. One that runs out of steps may have up to 50 meV left. The size correction (after Kumagai and Oba) uses a static permittivity of 15.1 to 17.9 by axis.", "VASP then ran HSE06 on one of the defect's structures and on the perfect cell, with the atoms held. Those are the states that were stable in r²SCAN or might become so, and the hybrid hasn't tested any other charge. The valence-band top is the perfect cell's highest level, moved by r²SCAN's step from its k-point to the true top, and the gap of 0.8 eV is HSE06's by our DFT code.", "An electron that might trap itself beside it wasn't sought. Only the nearest neighbours are listed, so longer bonds may be left out."], "caution": "The crystal's structure or ground state is in some doubt; see the notes after the results.", "structure": {"cell": {"a": 15.914, "b": 4.129, "c": 7.767, "beta": 109.65}, "sites": [["Ba", "4i", 0.1235, 0, 0.5445], ["Ca", "2a", 0, 0, 0], ["Al", "4i", 0.3296, 0, 0.0231], ["As", "4i", 0.2106, 0, 0.181], ["As", "4i", 0.475, 0, 0.2502]], "relaxed_in": "r²SCAN+rVV10", "starting_structure": "a calculated one from the Alexandria database"}, "values": {"host_band_gap_eV": 0.84, "stable_charges": [0], "transition_levels": []}, "ground_state": {"method": "r²SCAN+rVV10", "program": "our DFT code", "energy_above_hull_meV_per_atom": 5, "magnetic_order": "none"}, "notes_on_the_results": {"notes": ["The defect is neutral at every Fermi level, with no level found in the gap. No positive state was found to be stable in the gap. No negative state was found to be stable in the gap.", "Counting from the valence-band top, the study from r²SCAN+rVV10's energies, in the same gap, has no level in the gap.", "At a charge of 0, it has 6 As at 3.13 to 3.24 Å and 4 Al at 3.54 Å, where Ca had 6 As at 2.95 to 3.17 Å and 4 Al at 3.46 Å.", "The remaining notes are on the crystal's structure and ground state.", "At its size, the gap in r²SCAN+rVV10 is typically 20 to 40% too narrow, by our tests, and can be under half the real one."], "on_the_method": {"known_error": "This sort of defect wasn't checked systematically, but donors' levels deeper than 0.1 eV were 0.3 eV from measured ones on average, and anion vacancies' 0.5 eV."}}, "run_times": {"this_property": ["Our DFT code, r²SCAN single point, 2 runs (9 atoms): 9 s (48 k-points) and 16 s (160 k-points) on 4 vCPUs (AMD EPYC).", "Our DFT code, r²SCAN single point with band energies (9 atoms, 96 k-points, bands at 178 k-points): 15 s on 16 vCPUs (AMD EPYC).", "Our DFT code, r²SCAN single point with band energies, 2 runs (9 atoms, 96 k-points): 19 s (bands at 32 k-points) and 19 s (bands at 26 k-points) on 4 vCPUs (AMD EPYC).", "Our DFT code, HSE06 single point with band energies (9 atoms, 80 k-points, bands at 2 k-points): 2.4 min on 16 vCPUs (AMD EPYC).", "Our DFT code, r²SCAN single point with band energies (9 atoms, 80 k-points, bands at 4 k-points): 10 s on 4 vCPUs (AMD EPYC).", "Our DFT code, r²SCAN DFPT Γ-point phonons, permittivity and Born charges with their ground state (9 atoms, 160 k-points, further k-points of its own for the field's response): 95 s on 16 vCPUs (AMD EPYC).", "pydefect, finite-size charge corrections, 14 runs: 2 to 3 s each on 4 vCPUs (Intel Xeon), summing to 34 s.", "Its runs, timed or not, include those on the perfect crystal, and the semilocal search for the defect's structures."]}}